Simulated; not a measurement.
{"material": "Fm-3m TaC(100) on P6₃/mmc Ti(10-10)", "family": "joints between two conductors", "design": {"substrate": "Ti", "film": "TaC", "fit": 1}, "method": "One abrupt interface between two stoichiometric slabs in vacuum, at 0 K, with the film strained to the substrate. Indices are on the axes of each space group's standard setting. Each crystal was relaxed beforehand in r²SCAN+rVV10 in VASP. The learned potential PET-MAD ranked its faces and endings, and with D3 chose the arrangement, and but for magnetic metals and some other magnets set the film's thinning and inner displacements and each slab's far face, which DFT holds as they are. r²SCAN+rVV10 in our DFT code (PAW, 480 eV, dipole correction) relaxed up to 6 Å on each side of the interface, and the same atoms of each slab alone, for up to three pairs of endings. The values are those of the pair with the highest work of separation less the cost of its two cuts, which is the potential's less what the bare slabs gain in DFT.", "check_against_measurements": {"summary": "The works were compared with published values for 30 pairs. The 6 pairs of solid elements, whose values rest on estimated surface energies, were 0.27 J/m² off (root mean square), but the 24 of a metal on a carbide, nitride or boride, mostly measured as liquid drops and then raised by 28% (the median by which the solid metals' calculated surface energies exceed their liquids' measured surface tensions), were 1.3 J/m² too high on average, and their differences hardly beat predicting none (1.15 against 1.26 J/m²). The work functions of 41 faces, nearly all of elements, were 0.31 eV off, and 0.11 eV too low on average. Works between other compounds, and the distance, are unchecked. About a fifth of the library was added after this comparison: most of its magnets, ordered alloys and semimetals, every crystal of over 24 atoms, and those with Pr, Nd or a noble gas.", "properties": {"work of separation": {"bar": "missed, with an error in a change of 1.18 J/m², against a bar of 0.45 and 1.44 for predicting no change", "least_change_taken_as_resolved": "1.45 J/m²"}, "contact potential": {"bar": "missed, with an error in a change of 0.41 eV, against a bar of 0.30 and 0.82 for predicting no change", "least_change_taken_as_resolved": "0.45 eV"}}}, "warnings": ["Nothing tests how far the two crystals would react in time, or whether this interface could be grown. Other faces, endings or oxygen contents can give very different values."], "substrate": {"formula": "Ti", "space_group": "P6_3/mmc", "lattice_lengths_A": [2.93, 2.93, 4.638], "face": "(10-10)", "cells_in_the_ending": 1, "outer_planes_before_relaxing": "Ti, Ti at 0.8 Å, Ti at 2.5 Å", "bare_work_function_eV": 3.95}, "film": {"formula": "TaC", "space_group": "Fm-3m", "lattice_lengths_A": [4.455, 4.455, 4.455], "face": "(100)", "cells_in_the_ending": 1, "outer_planes_before_relaxing": "TaC, TaC at 2.2 Å", "on_the_relaxed_bare_face": "each element's outermost atom lies at a depth of 0.0 Å for C and 0.2 Å for Ta", "note": "The lattice lengths are the unstrained crystal's, and the bare levels the strained film's.", "bare_work_function_eV": 3.62}, "fit": "4 cells of TaC(100) on 3 of Ti(10-10), with [001] along [0001], in 40.8 Å² and 78 atoms; the film is strained by +4.1% and −1.4% in the plane and −0.1% along its normal", "values": {"work_of_separation_J_per_m2": 3.78, "shortest_distance_across_A": 2.07, "contact_potential_eV": -0.33}, "standard_errors": {}, "definitions": {"work_of_separation_J_per_m2": "The energy to part the interface into two relaxed slabs, with the film still strained.", "shortest_distance_across_A": "The shortest distance between an atom of the substrate and one of the film.", "contact_potential_eV": "The film's work function less the substrate's, on the bare faces that join."}, "search": ["the learned potential PET-MAD, with D3's dispersion, relaxed 32 placings, and has a work of separation of 3.96 J/m² for this one", "Ti ends, before relaxing and in one cell of its face, in Ti, Ti at 0.8 Å, Ti at 2.5 Å", "TaC ends, before relaxing and in one cell of its face, in TaC, TaC at 2.2 Å"], "other_endings": [], "bonding": "shortest distance across 2.07 Å (C–Ti, the film's atom first); contacts within 1.17 times their covalent radii and 0.7 Å of both atoms' shortest: C–Ti 12.3 per nm² at 2.07–2.31 Å, Ta–Ti 7.4 per nm² at 2.64–2.90 Å", "structure": {"cell_A": [[0.0, 4.638, 0.0], [-8.79, 0.0, 0.0], [0.0, 0.0, 38.4]], "symbols": "Ti Ti Ti Ti Ti Ti Ti Ti Ti Ti Ti Ti Ti Ti Ti Ti Ti Ti Ti Ti Ti Ti Ti Ti Ti Ti Ti Ti Ti Ti Ta C Ta C Ta C Ta C Ta C Ta C Ta C Ta C Ta C Ta C Ta C Ta C Ta C Ta C Ta C Ta C Ta C Ta C Ta C Ta C Ta C Ta C Ta C Ta C", "substrate_atoms": 30, "positions_from_the_learned_potential_A": [[-2.94, 3.48, 7.28], [-4.4, 1.16, 8.08], [-4.4, 3.48, 9.67], [-5.86, 1.16, 10.49], [-2.93, 3.48, 12.18], [-4.39, 1.16, 13.02], [-4.24, 3.47, 14.69], [-5.84, 1.16, 15.19], [-3.16, 3.47, 17.82], [-4.66, 1.16, 17.72], [-0.01, 3.48, 7.28], [-1.47, 1.16, 8.08], [-1.47, 3.48, 9.67], [-2.93, 1.16, 10.49], [-0.0, 3.48, 12.18], [-1.46, 1.16, 13.02], [-1.44, 3.47, 15.03], [-2.93, 1.15, 15.59], [-8.53, 3.47, 17.82], [-1.45, 1.15, 17.98], [-5.87, 3.48, 7.28], [-7.33, 1.16, 8.08], [-7.33, 3.48, 9.67], [-0.0, 1.16, 10.49], [-5.86, 3.48, 12.18], [-7.32, 1.16, 13.02], [-7.43, 3.48, 14.67], [-8.75, 1.15, 15.6], [-5.84, 3.48, 16.81], [-7.02, 1.16, 17.72], [-3.64, 3.47, 30.9], [-1.45, 3.47, 31.12], [-3.65, 1.15, 28.78], [-3.65, 3.47, 28.85], [-3.65, 3.47, 26.61], [-5.84, 3.47, 26.61], [-3.66, 1.14, 24.43], [-3.65, 3.46, 24.38], [-3.7, 3.48, 22.14], [-3.66, 1.16, 22.23], [-3.58, 1.16, 20.12], [-3.61, 3.47, 19.93], [-8.04, 3.47, 30.9], [-5.84, 3.47, 31.12], [-8.04, 1.15, 28.78], [-8.04, 3.47, 28.85], [-8.04, 3.47, 26.61], [-1.45, 3.47, 26.61], [-8.03, 1.12, 24.43], [-8.03, 3.46, 24.38], [-7.99, 3.48, 22.15], [-8.04, 1.16, 22.23], [-8.11, 1.16, 20.12], [-8.07, 3.47, 19.93], [-5.84, 1.16, 30.9], [-3.64, 1.15, 31.12], [-5.84, 3.47, 28.78], [-5.85, 1.15, 28.85], [-5.84, 1.15, 26.61], [-8.04, 1.15, 26.61], [-5.84, 3.49, 24.41], [-5.85, 1.16, 24.35], [-5.84, 1.15, 22.1], [-5.84, 3.47, 22.04], [-5.84, 3.48, 19.73], [-5.84, 1.16, 19.7], [-1.45, 1.16, 30.9], [-8.04, 1.15, 31.12], [-1.45, 3.47, 28.78], [-1.45, 1.15, 28.85], [-1.45, 1.15, 26.61], [-3.65, 1.15, 26.61], [-1.45, 3.5, 24.43], [-1.45, 1.17, 24.43], [-1.45, 1.14, 22.24], [-1.45, 3.47, 22.24], [-1.45, 3.47, 20.14], [-1.45, 1.15, 20.04]], "relaxed_positions_A": [[-2.94, 3.48, 7.28], [-4.4, 1.16, 8.08], [-4.4, 3.48, 9.67], [-5.86, 1.16, 10.49], [-2.93, 3.48, 12.18], [-4.39, 1.16, 13.02], [-4.32, 3.48, 14.7], [-5.86, 1.16, 15.27], [-3.16, 3.48, 17.84], [-4.7, 1.16, 17.78], [-0.01, 3.48, 7.28], [-1.47, 1.16, 8.08], [-1.47, 3.48, 9.67], [-2.93, 1.16, 10.49], [0.0, 3.48, 12.18], [-1.46, 1.16, 13.02], [-1.46, 3.47, 14.98], [-2.96, 1.16, 15.62], [-8.55, 3.48, 17.84], [-1.46, 1.16, 18.02], [-5.87, 3.48, 7.28], [-7.33, 1.16, 8.08], [-7.33, 3.48, 9.67], [-0.0, 1.16, 10.49], [-5.86, 3.48, 12.18], [-7.32, 1.16, 13.02], [-7.39, 3.48, 14.69], [-8.75, 1.16, 15.62], [-5.85, 3.48, 16.89], [-7.01, 1.16, 17.78], [-3.65, 3.48, 30.97], [-1.46, 3.48, 31.18], [-3.66, 1.16, 28.84], [-3.66, 3.48, 28.92], [-3.66, 3.48, 26.68], [-5.85, 3.48, 26.68], [-3.67, 1.16, 24.44], [-3.66, 3.47, 24.46], [-3.7, 3.47, 22.22], [-3.66, 1.16, 22.27], [-3.59, 1.16, 20.17], [-3.62, 3.48, 19.96], [-8.05, 3.48, 30.97], [-5.85, 3.48, 31.18], [-8.05, 1.16, 28.84], [-8.05, 3.48, 28.92], [-8.05, 3.48, 26.68], [-1.46, 3.48, 26.68], [-8.04, 1.16, 24.44], [-8.05, 3.47, 24.46], [-8.0, 3.47, 22.22], [-8.04, 1.16, 22.27], [-8.12, 1.16, 20.17], [-8.09, 3.48, 19.96], [-5.85, 1.16, 30.97], [-3.65, 1.16, 31.18], [-5.85, 3.48, 28.84], [-5.86, 1.16, 28.92], [-5.85, 1.16, 26.68], [-8.05, 1.16, 26.68], [-5.85, 3.47, 24.45], [-5.85, 1.16, 24.44], [-5.85, 1.16, 22.19], [-5.85, 3.47, 22.14], [-5.85, 3.48, 19.79], [-5.85, 1.16, 19.77], [-1.46, 1.16, 30.97], [-8.05, 1.16, 31.18], [-1.46, 3.48, 28.84], [-1.46, 1.16, 28.92], [-1.46, 1.16, 26.68], [-3.66, 1.16, 26.68], [-1.46, 3.47, 24.44], [-1.46, 1.16, 24.49], [-1.46, 1.16, 22.28], [-1.46, 3.47, 22.3], [-1.46, 3.48, 20.2], [-1.46, 1.16, 20.08]], "largest_force_eV_per_A": 0.075}, "run_times": ["structure search with the learned potential PET-MAD and D3 (78 atoms): 113 s on 16 vCPUs (AMD EPYC).", "r²SCAN+rVV10 relaxation of a slab in our DFT code, 3 runs (30 to 78 atoms): 59 to 188 s each on 16 vCPUs (AMD EPYC).", "r²SCAN+rVV10 single point of a slab in our DFT code, 3 runs (30 to 78 atoms): 34 to 149 s each on 16 vCPUs (AMD EPYC)."]}